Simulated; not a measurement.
{"formula": "CsDyCdSe3", "space_group": "Cmcm", "property": "relaxed structure and ground state", "method": {"name": "LAK", "program": "VASP 6.6.1", "in_general": "The crystal is relaxed with density functional theory in VASP, a plane-wave PAW code, using LAK, a meta-GGA functional, with spin. DFT starts from a learned potential's guess (PET-MAD or PET-OMat) where that lies near the starting structure, and from the starting structure too where the guess goes far. A few collinear magnetic orders are tried wherever a moment survives, and the relaxation keeps the starting symmetry unless such an order lowers it. All this is at 0 K, for perfectly ordered crystals, without zero-point energy, spin–orbit coupling, a Hubbard U or long-range dispersion forces. VASP gives the energies, forces and stresses, and our own optimiser moves the atoms and the cell, with the stress corrected for the finite cutoff.", "caveats": ["Holding 4f in the core can leave false steps in formation energy against La and Lu, which keep it in the valence. We haven't measured them in LAK. A frozen 4f shell overstates the lanthanides' contraction. In our r²SCAN tests against measured cells, insulators' volumes were typically 2% too large with Pr or Nd and 1 to 2% too small with Dy to Tm, against 0.5% too large with Y, La or Lu.", "Our PAW files hold the 4f electrons of Dy in the core, as those of a trivalent ion, so its 4f moments and levels are left out unless a method treats that shell by name."]}, "notes": ["Dy is calculated as trivalent, with its 4f electrons held in the core, so their moment and levels are left out.", "Holding 4f in the core can leave false steps in formation energy against La and Lu, which keep it in the valence. We haven't measured them in LAK. A frozen 4f shell overstates the lanthanides' contraction. In our r²SCAN tests against measured cells, insulators' volumes were typically 2% too large with Pr or Nd and 1 to 2% too small with Dy to Tm, against 0.5% too large with Y, La or Lu."], "values": {"volume_Å3_per_atom": 32.96, "density_g_per_cm3": 5.41, "formation_energy_eV_per_atom": -1.563, "band_gap_eV": 2.88, "least_direct_gap_eV": 2.88, "magnetic_order_without_4f_moments": "none"}, "structure": {"cell": {"a": 4.332, "b": 16.155, "c": 11.302}, "sites": [["Cs", "4c", 0, 0.259, 0.25], ["Dy", "4a", 0, 0, 0], ["Cd", "4c", 0, 0.5435, 0.25], ["Se", "4c", 0, 0.9425, 0.25], ["Se", "8f", 0, 0.3811, 0.5441]], "relaxed_in": "LAK", "starting_structure": "a measured one from the Crystallography Open Database", "before_relaxation": {"space_group": "Cmcm", "cell": {"a": 4.242, "b": 15.827, "c": 11.083}, "sites": [["Cs", "4c", 0, 0.2574, 0.25], ["Dy", "4a", 0, 0, 0], ["Cd", "4c", 0, 0.5417, 0.25], ["Se", "4c", 0, 0.9402, 0.25], ["Se", "8f", 0, 0.3798, 0.5453]]}}, "measured": ["Measured at 153 K: a = 4.242 Å, b = 15.827 Å and c = 11.083 Å (Mitchell et al., Inorganic Chemistry, 2003; COD 4313794). The relaxed volume is 6.3% larger. In the measured cell, the relaxed fractional coordinates put every atom within 0.04 Å of its measured place."], "notes_on_the_results": {"notes": ["Relaxed CsDyCdSe₃: space group Cmcm, 12 atoms in the primitive cell, 32.96 Å³ per atom, 5.41 g/cm³", "Neighbours: Cs has 8 Se (2 at 3.67, 2 at 3.87 and 4 at 3.90 Å). Dy has 6 Se (4 at 2.94 and 2 at 2.97 Å) [DySe₆ octahedron, angles 85 to 95°]. Cd has 4 Se (2 at 2.63 and 2 at 2.71 Å) [CdSe₄ tetrahedron, angles 106 to 125°]. Se1 has 2 Cd at 2.71 Å, 2 Dy at 2.97 Å and 2 Cs at 3.67 Å. Se2 has 1 Cd at 2.63 Å, 2 Dy at 2.94 Å and 3 Cs (1 at 3.87 and 2 at 3.90 Å). The shortest Dy–Cd distance is 3.63 Å.", "Formation energy: −1.563 eV per atom, from bcc Cs (space group Im-3m), hcp Dy (space group P6_3/mmc, with weak ferromagnetic 5d moments in LAK), hcp Cd (space group P6_3/mmc) and trigonal Se (space group P3_121).", "Magnetism: no moments survive from a start with parallel spins. Dy's 4f moment is left out, since its 4f electrons are held in the core.", "Band gap (LAK): 2.88 eV, direct, at Γ."]}, "run_times": {"this_calculation": ["VASP, LAK single point, 2 runs (12 atoms): 5.0 min (20 k-points, spin-polarised, light settings) and 8.7 min (81 k-points) on 4 vCPUs.", "The learned potential PET-OMat, finite-difference Hessian to precondition DFT's relaxation (12 atoms): 10 s on 4 vCPUs (Intel Xeon).", "VASP, LAK relaxation (12 atoms, 20 k-points, 4 steps): 4.3 min on 16 vCPUs (Intel Xeon).", "VASP, LAK single point with band energies (12 atoms, 24 k-points, bands at 57 k-points): 18 min on 4 vCPUs (Intel Xeon).", "Together these used 3.3 vCPU-hours."]}}